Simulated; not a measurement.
{"reaction": "SnF3(OH) → SnF2(OH) + F", "what": "Loss of F from trifluoro(hydroxo)tin as a radical, in the gas", "ligands": {"OH": "hydroxo"}, "about": "Each species is calculated as one uncharged molecule in vacuum, in its lowest form found, whatever its form in a real solid, liquid or vapour. Molecules are chosen to fill series, and some have never been made.", "series": ["Loss of F from MF3(OH) as a radical, in the gas", "Loss of X from Sn(OH)X3 as a radical, in the gas", "Loss of F from SnF3Z as a radical, in the gas", "Loss of F from SnFₙ(OH)₄₋ₙ as a radical, in the gas"], "method": {"program": "The DFT code, in Gaussian basis sets, with all electrons and scalar relativity (X2C).", "structures": "Shapes, conformers and spins were searched with the learned potential OrbMol-v2. The lowest few of each spin were then relaxed in PBE0-D3(BJ), which also gave the harmonic vibrations. That used x2c-TZVPPall on C and H, and the energies' basis on other atoms.", "energies": "Single points on those structures, each with a search for lower electronic states, in x2c-TZVPPall (quadruple zeta from K on) with added diffuse functions, and with no counterpoise correction. Open shells are unrestricted, and so is a singlet where that lowers it. Each species has the spin that is lowest in ωB97M-V, which is the main method. ωB97M(2) is a double hybrid.", "CCSD(T)": "On restricted Hartree–Fock orbitals, in x2c-TZVPPall, plus MP2's change on going to x2c-QZVPPall with added diffuse functions. Hf to Hg instead have cc-pwCVTZ-PP and cc-pwCVQZ-PP, with core potentials. The valence is correlated, with any shells just under it, and the rest is frozen. It isn't extrapolated to a complete basis.", "thermal_terms": "An ideal gas at 1 bar, of rigid rotors with PBE0-D3(BJ)'s unscaled harmonic vibrations. The entropy of modes under about 100 cm⁻¹ is damped by Grimme's formula. Only one conformer counts, so entropies and free energies of floppy molecules are rough. All the methods share these terms, and the spin–orbit shift.", "charges_and_bond_orders": "Intrinsic charges and spin populations come from the DFT code's own form of intrinsic atomic orbitals, and bond orders are Wiberg–Mayer indices in similar orbitals.", "spin_orbit_coupling": "Its shift is that of self-consistent two-component PBE0, in a triple-zeta basis with spin–orbit core potentials on heavy atoms. A light degenerate radical has its first-order lowering instead, and a free F, Cl or Br atom has its hydride's shift plus that lowering (an atom's from the DFT code's built-in PBE atom)."}, "check_against_measurements": "On 36 measured main-group bond enthalpies (nearly all to H, halogens or alkyls, and none of them to Ga or In), ωB97M-V is off by a mean of 10 kJ/mol (3.1%), and passes the marks that were set beforehand. Its changes between like molecules are 18% off, and 40 of the 40 clear ones have the right sign. The other methods' mean errors are PBE0-D3(BJ) 4.7% on 39, r²SCAN-D4 5.4% on 39, ωB97M(2) 3.3%, CCSD(T) 3.3% on 38. Cases that the two ωB97M functionals were probably fitted to don't count for those.", "check_of_the_search": "Of 139 random reactions that were searched again, with 2.5 times the effort and other random starts, 0 of 263 species and 2 of 32 saddles came out over 4 kJ/mol lower. The largest fall in a barrier was 41 kJ/mol (13%). The reaction enthalpies moved by a mean of 0.1 kJ/mol (0.04%). That leaves out 1 whose repeat hadn't ended.", "products_less_reactants": {"enthalpy_at_298_K_kJ_per_mol": {"ωB97M-V": 450.7, "PBE0-D3(BJ)": 436.7, "r²SCAN-D4": 443.9, "ωB97M(2)": 454.7, "CCSD(T)": 457.7}, "agreement": "The 5 values agree on its sign. They span 21 kJ/mol, or 5% of ωB97M-V's.", "its_parts_kJ_per_mol": {"ωB97M-V electronic energy": 456.8, "spin–orbit shift": -1.9, "PBE0-D3(BJ) zero-point energy": -7.1, "heating to 298 K": 2.9}, "PBE0-D3(BJ)_entropy_at_298_K_J_per_mol_K": 142, "ωB97M-V_Gibbs_energy_at_1_bar_kJ_per_mol": {"298 K": 408, "500 K": 379, "700 K": 349}, "D3(BJ)_dispersion's_part_of_PBE0's_value_kJ_per_mol": 1.6}, "the_broken_bond_in_PBE0-D3(BJ)": {"ligand": "F", "distances_Å": {"Sn–F": 1.892}, "bond_order": 0.63, "relaxed_force_constant_N_per_m": 418, "ligand's_intrinsic_charge_e": -0.58, "ligand's_Bader_charge_e": -0.7, "electronic_energy_to_part_the_unrelaxed_fragments_kJ_per_mol": 454, "their_relaxation_afterwards_kJ_per_mol": {"the rest": -13, "the ligand": 0}}, "ceilings_on_the_rate": {"method": "A rough ceiling, as no path was searched: the equilibrium constant, times the rate at which the two products would rejoin if every collision of hard spheres 5 Å across did so, and at most kT/h. A barrier to rejoining, a change of spin or the need to line up makes the real rate lower, perhaps by powers of ten. It's the forward rate alone, in the high-pressure limit, so a small molecule at a reactor's pressure can be far slower, and a surface far faster. The rates aren't checked against measurements, and an error of 10 kJ/mol changes one 8-fold at 300 °C. The methods share their entropies, whose error can be tenfold too, and isn't in the spread.", "200 °C": {"log10_of_the_rate_per_s": {"ωB97M-V": -32.3, "PBE0-D3(BJ)": -30.8, "r²SCAN-D4": -31.6, "ωB97M(2)": -32.7, "CCSD(T)": -33.1}, "spread_across_methods_in_powers_of_ten": 2.3, "in_ωB97M-V": {"set_by": "the products' parting", "ΔH_kJ_per_mol": 451, "log10_of_the_prefactor_of_exp(−ΔH/RT)_per_s": 17.5}}, "300 °C": {"log10_of_the_rate_per_s": {"ωB97M-V": -23.6, "PBE0-D3(BJ)": -22.4, "r²SCAN-D4": -23.0, "ωB97M(2)": -24.0, "CCSD(T)": -24.3}, "spread_across_methods_in_powers_of_ten": 1.9, "in_ωB97M-V": {"set_by": "the products' parting", "ΔH_kJ_per_mol": 451, "log10_of_the_prefactor_of_exp(−ΔH/RT)_per_s": 17.5}}, "400 °C": {"log10_of_the_rate_per_s": {"ωB97M-V": -17.5, "PBE0-D3(BJ)": -16.4, "r²SCAN-D4": -17.0, "ωB97M(2)": -17.8, "CCSD(T)": -18.1}, "spread_across_methods_in_powers_of_ten": 1.6, "in_ωB97M-V": {"set_by": "the products' parting", "ΔH_kJ_per_mol": 451, "log10_of_the_prefactor_of_exp(−ΔH/RT)_per_s": 17.5}}}, "species": [{"species": "SnF3(OH)", "name": "trifluoro(hydroxo)tin", "formula": "HF3OSn", "spin": "singlet", "starts_relaxed": {"by the learned potential": 24, "by DFT, until clearly higher": 4}, "in_PBE0-D3(BJ)": {"bonds_to_the_centre": [{"ligand": "F", "count": 3, "distances_Å": {"Sn–F": 1.885}, "bond_order": 0.65, "relaxed_force_constant_N_per_m": 418, "ligand's_intrinsic_charge_e": -0.57}, {"ligand": "OH", "count": 1, "distances_Å": {"Sn–O": 1.922}, "bond_order": 0.82, "relaxed_force_constant_N_per_m": 383, "ligand's_intrinsic_charge_e": -0.43}], "angles_degrees": {"F–Sn–F": [106, 108, 109], "F–Sn–O": [111, 112]}, "centre's_charge_e": {"intrinsic": 2.15, "Bader": 2.66}, "dipole_moment_D": 2.29, "highest_filled_level_eV": -10.49, "orbital_gap_eV": 7.41, "zero_point_energy_kJ_per_mol": 50.1, "entropy_at_298_K_J_per_mol_K": 359, "strongest_harmonic_infrared_bands_[cm⁻¹,km/mol]": [[181, 78], [670, 187], [685, 103], [896, 67], [3880, 116]], "atoms_Å": "Sn 0.000 0.000 0.000; F -0.472 -1.599 -0.878; F -1.553 1.061 0.201; F 0.589 -0.503 1.718; O 1.355 0.958 -0.969; H 1.078 1.845 -1.216"}}, {"species": "SnF2(OH)", "name": "difluoro(hydroxo)tin", "formula": "HF2OSn", "spin": "doublet", "⟨S²⟩_in_ωB97M-V": 0.756, "starts_relaxed": {"by the learned potential": 24, "by DFT, until clearly higher": 3}, "in_PBE0-D3(BJ)": {"bonds_to_the_centre": [{"ligand": "F", "count": 1, "distances_Å": {"Sn–F": 1.913}, "bond_order": 0.66, "relaxed_force_constant_N_per_m": 363, "ligand's_intrinsic_charge_e": -0.58}, {"ligand": "F", "count": 1, "distances_Å": {"Sn–F": 1.923}, "bond_order": 0.64, "relaxed_force_constant_N_per_m": 349, "ligand's_intrinsic_charge_e": -0.59}, {"ligand": "OH", "count": 1, "distances_Å": {"Sn–O": 1.961}, "bond_order": 0.86, "relaxed_force_constant_N_per_m": 299, "ligand's_intrinsic_charge_e": -0.41}], "angles_degrees": {"F–Sn–F": [105], "F–Sn–O": [104, 107]}, "centre's_charge_e": {"intrinsic": 1.58, "Bader": 1.97}, "centre's_intrinsic_spin_population": 0.64, "dipole_moment_D": 3.47, "highest_filled_level_eV": -8.08, "orbital_gap_eV": 3.12, "zero_point_energy_kJ_per_mol": 42.9, "entropy_at_298_K_J_per_mol_K": 342, "strongest_harmonic_infrared_bands_[cm⁻¹,km/mol]": [[206, 60], [606, 104], [619, 99], [842, 66], [3868, 107]], "atoms_Å": "Sn 0.000 0.000 0.000; F -0.285 -1.095 -1.542; F 0.557 1.705 -0.693; O -1.793 0.245 0.756; H -1.851 1.007 1.340"}}, {"species": "F", "name": "fluorine atom", "formula": "F", "smiles": "[F]", "spin": "doublet", "⟨S²⟩_in_ωB97M-V": 0.752}], "run_times": ["search over shapes, conformers and spins, with the learned potential OrbMol-v2, 2 runs (5 to 6 atoms): 21 to 38 s each on 4 vCPUs (AMD EPYC).", "PBE0-D3(BJ) relaxations and vibrations, in the DFT code, 3 runs (1 to 6 atoms): 4 to 293 s each on 4 vCPUs (AMD EPYC).", "single points in four functionals, with PBE0's charges and bond orders, in the DFT code, 3 runs (1 to 6 atoms): 3 to 64 s each on 4 vCPUs (AMD EPYC).", "PBE0 single points without and with spin–orbit coupling, in the DFT code, 3 runs (2 to 6 atoms): 3 to 21 s each on 4 vCPUs (AMD EPYC).", "CCSD(T) in a triple-zeta basis, and MP2 in a quadruple-zeta one, in the DFT code, 2 runs (5 to 6 atoms): 29 to 44 s each on 8 vCPUs (AMD EPYC).", "CCSD(T) in a triple-zeta basis, and MP2 in a quadruple-zeta one, in the DFT code (1 atoms): 4 s on 4 vCPUs (AMD EPYC).", "PBE0-D3(BJ) single points of the two unrelaxed fragments, in the DFT code (5 atoms): 8 s on 4 vCPUs (AMD EPYC)."]}